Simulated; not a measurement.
{"formula": "K2ZnZr2F12·6H2O", "space_group": "P2_1/c", "property": "orbital make-up of the electronic states", "method": {"name": "r²SCAN, with Löwdin's projections of the states", "program": "our DFT code", "known_error": "In our tests on 61 crystals, our DFT code and VASP agreed within 0.05 eV on a centre and 1 point on a share nine times in ten, but another choice of orbitals often changes a share by 10 to 60% of itself, and typically moves a centre by 0.1 eV, or by 0.3 for an early metal's d and 0.7 for a metal's p."}, "notes": ["Our DFT code projects the states on free atoms' orbitals, made orthogonal by Löwdin's method, and our own script averages over energy, so counts and shares are approximate.", "A shell's centre is the mean energy of the middle 80% of its filled states, over all its element's atoms, and its marks are the means around their 10% and 90% points. Its count includes its share of the bonds, so a formally empty shell has one too.", "What a shell has below the lowest energy that is counted, as in the 2s bands of N, O and F, is left out, so its count can be short.", "In our tests against measurement (in arXiv:1505.05245 and arXiv:2007.11150), r²SCAN put the d states of Zn and Cd 1.6 to 3.2 eV too high.", "Energies are from the valence-band top, and states are counted down to −12 eV, or −17 for K 3p and Zn 3d. A shell may have gaps between its marks, so its centre is a mean and needn't be a level. Weight in a distant band can pull a mark far out, and the centre too.", "The shares of the highest filled and the lowest empty state are means over any states that are degenerate with them. Those within 0.3 eV can differ, since a flatter band nearby can outweigh that state.", "The rest of the states lies in shells that aren't named, such as most elements' outer s, or in no orbital, as between the atoms. Most metals' empty p shells aren't projected on, so their neighbours' counts and shares take in part of that weight.", "The remaining notes are on the crystal's structure and ground state.", "The gap in r²SCAN is typically 20 to 30% too narrow, by our tests."], "values": {"filled_shells": {"K 3p": {"electrons_per_atom": 6.0, "centre_eV": -10.17, "lower_mark_eV": -10.2, "upper_mark_eV": -10.1}, "Zn 3d": {"electrons_per_atom": 10.0, "centre_eV": -3.05, "lower_mark_eV": -4.6, "upper_mark_eV": -0.8}, "Zr 4d": {"electrons_per_atom": 1.5, "centre_eV": -3.71, "lower_mark_eV": -4.5, "upper_mark_eV": -2.7}, "O 2p": {"electrons_per_atom": 5.1, "centre_eV": -3.46, "lower_mark_eV": -7.0, "upper_mark_eV": -0.6}, "H 1s": {"electrons_per_atom": 0.3, "centre_eV": -6.51, "lower_mark_eV": -7.2, "upper_mark_eV": -3.9}, "F 2p": {"electrons_per_atom": 5.6, "centre_eV": -2.58, "lower_mark_eV": -4.1, "upper_mark_eV": -1.6}}, "shares_within_0.3_eV_of_the_valence_band_top_percent": {"O 2p": 71, "Zn 3d": 25, "F 2p": 2, "the rest": 2}, "shares_within_0.3_eV_of_the_conduction_band_bottom_percent": {"Zr 4d": 82, "F 2p": 14, "H 1s": 1, "the rest": 3}, "shares_of_the_highest_filled_state_percent": {"O 2p": 73, "Zn 3d": 24, "F 2p": 1, "the rest": 2}, "shares_of_the_lowest_empty_state_percent": {"Zr 4d": 79, "F 2p": 11, "H 1s": 2, "the rest": 8}}, "structure": {"cell": {"a": 6.57, "b": 9.984, "c": 12.905, "beta": 113.98}, "sites": [["K", "4e", 0.384, 0.2196, 0.416], ["Zn", "2a", 0, 0, 0], ["Zr", "4e", 0.1879, 0.0149, 0.648], ["O", "4e", 0.0888, 0.6178, 0.6471], ["O", "4e", 0.1847, 0.6282, 0.4389], ["O", "4e", 0.2853, 0.1172, 0.0715], ["H", "4e", 0.0823, 0.6949, 0.3893], ["H", "4e", 0.1179, 0.5706, 0.7178], ["H", "4e", 0.1943, 0.6921, 0.6637], ["H", "4e", 0.2383, 0.5751, 0.3914], ["H", "4e", 0.269, 0.1832, 0.1236], ["H", "4e", 0.4163, 0.0634, 0.1169], ["F", "4e", 0.0349, 0.6161, 0.005], ["F", "4e", 0.0784, 0.033, 0.319], ["F", "4e", 0.1588, 0.2124, 0.6902], ["F", "4e", 0.3496, 0.6641, 0.1943], ["F", "4e", 0.3585, 0.0275, 0.824], ["F", "4e", 0.4266, 0.0698, 0.6002]], "relaxed_in": "r²SCAN", "starting_structure": "a measured one from the Crystallography Open Database"}, "ground_state": {"method": "r²SCAN", "program": "our DFT code", "energy_above_hull_meV_per_atom": 0, "magnetic_order": "none"}, "notes_on_the_results": {"notes": ["The highest energy at which K 3p holds most of the states is −10.13 eV, and the next band begins 2.70 eV above that."]}, "run_times": {"this_property": ["Our DFT code, r²SCAN single point with density of states (70 atoms, 36 k-points, 270-point k-mesh for the density of states): 3.2 min on 16 vCPUs (AMD EPYC)."]}}